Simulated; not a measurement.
{"formula": "Fe5RuAl6", "space_group": "P2/m", "property": "magnetic ground state among collinear orders", "method": {"name": "r²SCAN", "program": "dft", "known_error": "On metals of V to Ni other than oxides and halides in our tests, it told rightly whether a magnet has a net moment or is an antiferromagnet in 82 of 96, made strong magnets' net moments 14% too large on average, and gave moments to 13 of 22 that have no magnetic order. Its competing phases and elements may have used any of our builds. Put on one zero, their energies agreed within 0.13 meV per atom in nine of ten, but about one magnetic run in fifty ended in another state."}, "notes": ["The moments are spins alone, and a site's is that within a sphere whose radius is about 0.4 of its atom's shortest bond.", "A label such as Fe1 counts that element's sites, in the structure's order.", "r²SCAN puts the magnetic metals Cr, Fe and Co too low in energy beside many of their compounds, so one that has been made can seem unstable, most of all where that element is among its competing phases.", "Plain r²SCAN's moments in the antiferromagnetic metals that we tested were about right where the measured ones are large, but 1 to 2 μB too high where those are about 2 μB or less. Plain r²SCAN also gives moments, small or large, to many metals that have no magnetic order."], "caution": "Some of these results are doubtful; see the notes after them.", "structure": {"cell": {"a": 4.072, "b": 5.957, "c": 6.371, "beta": 104.43}, "sites": [["Fe", "1a", 0, 0, 0], ["Fe", "2m", 0.3596, 0, 0.6479], ["Fe", "2n", 0.3603, 0.5, 0.6492], ["Ru", "1b", 0, 0.5, 0], ["Al", "2j", 0.5, 0.2405, 0], ["Al", "4o", 0.131, 0.2451, 0.3194]], "relaxed_in": "r²SCAN", "starting_structure": "a calculated one from the Alexandria database"}, "values": {"magnetic_order": "antiferromagnetic", "kind_of_order_is_decided_in_this_method": true, "net_moment_μB_per_formula_unit": 0.0, "site_moments_μB": {"Fe1": [0.49, -0.49], "Fe2": [2.02, -2.02], "Fe3": [2.15, -2.15]}, "list_of_orders": [{"order": "spins opposed in none of the Fe2–Fe2 pairs at 2.42 Å, none of the Fe2–Fe3 pairs at 2.96 Å, half of the Fe1–Fe2 pairs at 2.99 Å and half at 3.01 Å", "energy_meV_per_magnetic_atom": -1.6}, {"order": "the ground state's order (spins opposed in none of the Fe2–Fe2 pairs at 2.42 Å, none of the Fe2–Fe3 pairs at 2.96 Å, all of the Fe1–Fe2 pairs at 2.99 Å and none at 3.01 Å)", "energy_meV_per_magnetic_atom": -1.5}, {"order": "spins opposed in none of the Fe2–Fe2 pairs at 2.42 Å, none of the Fe2–Fe3 pairs at 2.96 Å, all of the Fe1–Fe2 pairs at 2.99 Å and all at 3.01 Å", "energy_meV_per_magnetic_atom": 0}, {"order": "spins opposed in all of the Fe2–Fe2 pairs at 2.42 Å, half of the Fe2–Fe3 pairs at 2.96 Å, all of the Fe1–Fe2 pairs at 2.99 Å and none at 3.01 Å", "energy_meV_per_magnetic_atom": 76}]}, "ground_state": {"method": "r²SCAN", "program": "dft", "energy_above_hull_meV_per_atom": 81}, "notes_on_the_results": {"notes": ["By their coarse meshes of k-points, the list's energies can be several meV off.", "Spins are parallel out to 2.98 Å, and opposed in all of the Fe2–Fe2 pairs at 3.06 Å and in all of the Fe3–Fe3 pairs at 3.07 Å. That leaves out the Fe atoms with smaller moments. The spins form alternating (101) layers, 3.0 Å apart.", "This is the lowest state found from 43 collinear starts. The list's distances and energies, per magnetic atom, are from rougher runs with fewer k-points, on the structure relaxed from parallel spins. With the two compared states relaxed and with the full k-points, this state lies 9.6 meV per magnetic atom below the state that parallel spins led to. The order that is lowest in the list has no final run to set against this one, so the pattern of the opposed spins is in doubt. Some spins of a parallel start turned over by themselves, so there is no relaxed parallel state to compare with. The list leaves out further states, from +14.4 up. The atoms that count as magnetic here are 4/5 of the Fe."]}}